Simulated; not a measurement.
{"formula": "La2MgTiO6", "space_group": "R-3", "property": "infrared spectrum", "method": {"name": "r²SCAN, from the harmonic vibrations at Γ and the Born charges", "program": "dft", "known_error": "In our tests of r²SCAN on 200 measured infrared and Raman lines of 41 crystals, half of the frequencies were within 1.6% and nine in ten within 7%, soft ones worst, but no intensity was compared with a measurement."}, "notes": ["By symmetry, the optical modes are 4Ag + 4Eg, seen in Raman spectra alone; and 5Au + 5Eu, seen in infrared spectra alone.", "Only a few kinds of bond are examined in naming a mode's motion, so it may also stretch others.", "The lines are at their harmonic, transverse frequencies, and a negative one is imaginary. Stability away from Γ wasn't calculated. Intensities are areas, averaged over directions and for a mole of the formula as it's written. A relative one has the largest as 100, and is null where symmetry forbids the line. Brackets give the direction of the field that is absorbed. Only the main shares of the kinetic energy are given.", "The remaining notes are on the crystal's structure and ground state.", "In a wide-gap oxide of Ti, V, Nb, Ta, Mo or W, the gap in r²SCAN is typically 0 to 15% below the measured edge of absorption, by our tests."], "caution": "Some of these results are doubtful; see the notes after them.", "values": {"infrared_active_lines": 10, "strongest_line_cm-1": 344, "its_intensity_km_per_mol": 4541, "total_intensity_km_per_mol": 11301, "highest_polar_longitudinal_frequency_cm-1": 697, "lines": [{"frequency_cm-1": -28, "symmetry": "Eg", "relative_intensity": null, "raman_active": true, "kinetic_energy": "O 80%, La 20%"}, {"frequency_cm-1": 91, "symmetry": "Au (∥ c)", "relative_intensity": 28, "raman_active": false, "kinetic_energy": "O 58%, La 34%"}, {"frequency_cm-1": 104, "symmetry": "Ag", "relative_intensity": null, "raman_active": true, "kinetic_energy": "La 98%"}, {"frequency_cm-1": 156, "symmetry": "Eu (⊥ c)", "relative_intensity": 37, "raman_active": false, "kinetic_energy": "O 62%, La 26%"}, {"frequency_cm-1": 170, "symmetry": "Eg", "relative_intensity": null, "raman_active": true, "kinetic_energy": "La 80%, O 20%"}, {"frequency_cm-1": 242, "symmetry": "Eu (⊥ c)", "relative_intensity": 18, "raman_active": false, "kinetic_energy": "O 74%"}, {"frequency_cm-1": 302, "symmetry": "Ag", "relative_intensity": null, "raman_active": true, "kinetic_energy": "O 100%"}, {"frequency_cm-1": 316, "symmetry": "Au (∥ c)", "relative_intensity": 28, "raman_active": false, "kinetic_energy": "Ti 47%, O 32%, Mg 17%"}, {"frequency_cm-1": 344, "symmetry": "Eu (⊥ c)", "relative_intensity": 100, "raman_active": false, "kinetic_energy": "O 46%, Ti 31%, Mg 22%"}, {"frequency_cm-1": 394, "symmetry": "Au (∥ c)", "relative_intensity": 0, "raman_active": false, "kinetic_energy": "Mg 58%, O 32%", "motion": "stretches Mg–O"}, {"frequency_cm-1": 396, "symmetry": "Ag", "relative_intensity": null, "raman_active": true, "kinetic_energy": "O 98%"}, {"frequency_cm-1": 402, "symmetry": "Eu (⊥ c)", "relative_intensity": 3, "raman_active": false, "kinetic_energy": "Mg 63%, Ti 35%", "motion": "stretches Mg–O"}, {"frequency_cm-1": 412, "symmetry": "Au (∥ c)", "relative_intensity": 0, "raman_active": false, "kinetic_energy": "O 62%, Ti 22%, Mg 15%"}, {"frequency_cm-1": 445, "symmetry": "Eg", "relative_intensity": null, "raman_active": true, "kinetic_energy": "O 100%"}, {"frequency_cm-1": 502, "symmetry": "Eg", "relative_intensity": null, "raman_active": true, "kinetic_energy": "O 100%", "motion": "stretches Ti–O and Mg–O"}, {"frequency_cm-1": 530, "symmetry": "Au (∥ c)", "relative_intensity": 16, "raman_active": false, "kinetic_energy": "O 94%", "motion": "stretches Ti–O and Mg–O"}, {"frequency_cm-1": 573, "symmetry": "Eu (⊥ c)", "relative_intensity": 19, "raman_active": false, "kinetic_energy": "O 96%", "motion": "stretches Ti–O and Mg–O"}, {"frequency_cm-1": 729, "symmetry": "Ag", "relative_intensity": null, "raman_active": true, "kinetic_energy": "O 100%", "motion": "stretches Ti–O and Mg–O"}]}, "structure": {"cell": {"a": 5.591, "c": 13.459}, "sites": [["La", "6c", 0, 0, 0.2499], ["Mg", "3a", 0, 0, 0], ["Ti", "3b", 0, 0, 0.5], ["O", "18f", 0.0101, 0.4348, 0.2487]], "relaxed_in": "r²SCAN", "starting_structure": "a calculated one from the Open Quantum Materials Database"}, "ground_state": {"method": "r²SCAN", "program": "dft", "energy_above_hull_meV_per_atom": 6, "magnetic_order": "none"}, "notes_on_the_results": {"notes": ["The Born charges, as means over directions and each element's atoms, are 4.28 for La, 2.42 for Mg, 5.11 for Ti and −2.68 for O. A line's dipole needn't follow from the mean Born charges, since their principal values run from −3.44 to −2.20 for O.", "The lowest vibration at Γ, at 28i cm⁻¹, is too near zero to tell whether the crystal would distort.", "The remaining notes are on the crystal's structure and ground state.", "The crystal lies 6 meV per atom above another structure of this formula, a measured one (COD 1521493) in space group P2_1/c."]}, "run_times": {"this_property": ["r²SCAN DFPT Γ-point phonons, permittivity and Born charges with their ground state (10 atoms, 4×4×4 k-mesh, further k-points of its own for the field's response): 43 s on 16 vCPUs (Intel Xeon).", "r²SCAN DFPT Γ-point phonons with their ground state (10 atoms, 7×7×7 k-mesh): 52 s on 16 vCPUs (Intel Xeon).", "Together these used 25 vCPU-minutes."]}}